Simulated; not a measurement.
{"formula": "HoCuS2", "space_group": "Pnma", "property": "orbital make-up of the electronic states", "method": {"name": "r²SCAN, with Löwdin's projections of the states", "program": "our DFT code", "known_error": "In our tests on 61 crystals, our DFT code and VASP agreed within 0.05 eV on a centre and 1 point on a share nine times in ten, but another choice of orbitals often changes a share by 10 to 60% of itself, and typically moves a centre by 0.1 eV, or by 0.3 for an early metal's d and 0.7 for a metal's p."}, "notes": ["Our DFT code projects the states on free atoms' orbitals, made orthogonal by Löwdin's method, and our own script averages over energy, so counts and shares are approximate.", "A shell's centre is the mean energy of the middle 80% of its filled states, over all its element's atoms, and its marks are the means around their 10% and 90% points. Its count includes its share of the bonds, so a formally empty shell has one too.", "Energies are from the valence-band top, and states are counted down to −12 eV, or −17 for Ho 5d and S 3p. A shell may have gaps between its marks, so its centre is a mean and needn't be a level. Weight in a distant band can pull a mark far out, and the centre too.", "The shares of the highest filled and the lowest empty state are means over any states that are degenerate with them. Those within 0.3 eV can differ, since a flatter band nearby can outweigh that state.", "The rest of the states lies in shells that aren't named, such as most elements' outer s, or in no orbital, as between the atoms. Most metals' empty p shells aren't projected on, so their neighbours' counts and shares take in part of that weight.", "The d shell of Ho is wide enough to take in part of the neighbours' states, so its weight in the filled states can be too high.", "The remaining notes are on the crystal's structure and ground state.", "Ho is calculated as trivalent, with its 4f electrons held in the core, so their moment and levels are left out. Its PAW file is pslibrary's, regenerated with an added f projector that was set by agreement with VASP.", "r²SCAN puts Cu's and Ag's filled d levels too high, so such a compound's gap is typically 0.6 to 1.1 eV too narrow, and can close."], "structure": {"cell": {"a": 13.345, "b": 3.925, "c": 6.225}, "sites": [["Ho", "4c", 0.1341, 0.25, 0.0007], ["Cu", "4c", 0.4562, 0.25, 0.1228], ["S", "4c", 0.2964, 0.25, 0.258], ["S", "4c", 0.4605, 0.25, 0.7453]], "relaxed_in": "r²SCAN", "starting_structure": "a calculated one from the Materials Project"}, "values": {"filled_shells": {"Ho 5d": {"electrons_per_atom": 1.9, "centre_eV": null, "lower_mark_eV": null, "upper_mark_eV": -1.0}, "Cu 3d": {"electrons_per_atom": 9.7, "centre_eV": -1.86, "lower_mark_eV": -3.7, "upper_mark_eV": -0.7}, "S 3p": {"electrons_per_atom": 4.8, "centre_eV": -3.28, "lower_mark_eV": -5.2, "upper_mark_eV": -0.8}}, "shares_within_0.3_eV_of_the_valence_band_top_percent": {"S 3p": 50, "Cu 3d": 44, "Ho 5d": 3, "the rest": 2}, "shares_within_0.3_eV_of_the_conduction_band_bottom_percent": {"Ho 5d": 66, "S 3p": 10, "Cu 3d": 7, "the rest": 17}, "shares_of_the_highest_filled_state_percent": {"S 3p": 55, "Cu 3d": 43, "Ho 5d": 1, "the rest": 1}, "shares_of_the_lowest_empty_state_percent": {"Ho 5d": 66, "S 3p": 9, "Cu 3d": 6, "the rest": 19}}, "ground_state": {"method": "r²SCAN", "program": "our DFT code", "energy_above_hull_meV_per_atom": 0, "magnetic_order_without_4f_moments": "none"}, "notes_on_the_results": {"notes": ["Part of Ho 5d lies far down, among the s bands, which pull its lower mark down to −12.6 eV, and can pull its centre too, which comes out at −4.21 eV, so neither is given as a value.", "The remaining notes are on the crystal's structure and ground state.", "The crystal's relaxation began in space group P2_12_12_1 with 16 atoms in the primitive cell, and ended within 0.03 Å of the higher symmetry of space group Pnma."]}, "run_times": {"this_property": ["Our DFT code, r²SCAN single point with density of states (16 atoms, 84 k-points, 630-point k-mesh for the density of states): 39 s on 16 vCPUs (AMD EPYC)."]}}